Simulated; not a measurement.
{"formula": "ZnWO4", "space_group": "P2_1/c", "property": "refractive index and optical absorption", "method": {"name": "r²SCAN by independent particles, moved to HSE06's gap, without excitons, local fields, phonons or spin–orbit coupling", "program": "dft", "known_error": "In our tests on 54 crystals with direct gaps over 1.2 eV, it missed the refractive index measured below the gap by 3% on average, while Abbe numbers were about a quarter too high, and absorption near the edge was often only half the measured."}, "notes": ["If p, d or f levels of W form a band edge, spin–orbit coupling mixes them, which can brighten a weak or forbidden transition, though not one that parity forbids, and can shrink the spread between polarisations.", "The onsets share the error of HSE06's gap. In our tests on 25 oxides of early transition metals to which it gave 2 to 4 eV, HSE06 missed the measured gap, mostly an edge of absorption, by 0.4 eV on average, and was usually too wide.", "Coordinates of k are in the reciprocal axes of the conventional cell."], "caution": "Some of these results are doubtful; see the notes after them.", "structure": {"cell": {"a": 5.543, "b": 4.673, "c": 5.565, "beta": 112.39}, "sites": [["Zn", "2a", 0, 0, 0], ["W", "2d", 0.5, 0, 0.5], ["O", "4e", 0.1815, 0.1894, 0.3835], ["O", "4e", 0.3667, 0.7208, 0.6833]], "relaxed_in": "r²SCAN", "starting_structure": "a calculated one from the Alexandria database"}, "values": {"refractive_index_at_long_wavelengths": 2.4, "electronic_permittivity": 5.77, "refractive_index_at_589_nm": 2.54, "refractive_index_at_589_nm_by_polarisation": {"at 21° from c": 2.48, "along b": 2.52, "at 43° from a": 2.64}, "birefringence_at_long_wavelengths": 0.155, "birefringence_at_589_nm": 0.16, "abbe_number": null, "onset_of_direct_absorption_at_1_per_μm_eV": 2.83, "onset_above_band_gap_eV": 0.8, "onset_of_direct_absorption_at_10_per_μm_eV": 3.78, "direct_absorption_at_589_nm_per_μm": 0.038, "efficiency_of_an_ideal_solar_cell_0.5_μm_thick_by_direct_absorption_percent": 6.5}, "measured": ["Measured on ZnWO4 (P2/c): refractive index 2.2.", "Measured on ZnWO4 (P2/c): refractive index 2.19 (single crystal, at 633 nm)."], "ground_state": {"method": "r²SCAN", "program": "dft", "energy_above_hull_meV_per_atom": 105, "magnetic_order": "none"}, "notes_on_the_results": {"notes": ["Every transition is moved up by 0.94 eV, which makes the least direct gap 2.03 eV, as in HSE06. That is also its band gap.", "The transition across r²SCAN's least direct gap, at the zone-boundary point k = (0.5, 0, 0), is weak: its Kane energy 2|p|²/m is 0.02 eV, as a mean over polarisations. The first transition at that point whose mean Kane energy is 1 eV or more lies 1.95 eV higher.", "Direct absorption that is under 1 per μm, but can still matter in a thick piece, begins at the least direct gap of 2.03 eV.", "Some polarisation reaches 1 per μm at 2.66 eV, and at 3.29 eV all of them do, a spread of 0.63 eV. The first polarisation lies along b and the last at 5° from a, 90° apart.", "Up to 9 eV, the mean ε₂, smoothed, has a peak of 9.9 at 5.1 eV.", "Light of 589 nm lies above the direct gap, so the index there is the real part of a complex one, which we haven't tested and which can change fast with the wavelength. The mean index rises by 0.1308 from 656 to 486 nm, for an Abbe number of 11.8, which doesn't count, since the crystal absorbs at or near those wavelengths.", "Sunlight (AM1.5G) offers 13.9 mA/cm² above the band gap of 2.03 eV, of which a film 500 nm thick on a mirror, with no reflection at its front, absorbs 4.2. With only the radiative loss of a perfect absorber with that gap, a film's efficiency would be 6.5%.", "The remaining notes are on the crystal's structure and ground state.", "The crystal lies 105 meV per atom above another structure of this formula, a measured one (COD 1520641) in space group P2/c.", "At its size, the gap in r²SCAN is typically 20 to 40% too narrow, by our tests, and can be under half the real one."]}, "run_times": {"this_property": ["HSE06 single point with band energies (12 atoms, 126 k-points, bands at 3 k-points): 16 s on 16 vCPUs (AMD EPYC).", "r²SCAN single point with independent-particle optics, 2 runs (12 atoms, 120 k-points): 12 s (1 k-point for the optics, 26 empty bands) and 6.2 min (42 empty bands) on 4 vCPUs (AMD EPYC).", "Together these used 30 vCPU-minutes."]}}